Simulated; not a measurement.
{"formula": "TaMo2Fe9", "space_group": "R-3m", "property": "Bader charges", "method": {"name": "r²SCAN, with Bader's analysis of the density", "program": "our DFT code", "known_error": "In our tests on over 100 crystals, our DFT code's and VASP's mean charges of an element differed by 0.01 e in the median, and by about 0.3 e at most, in perchlorates, where our DFT code's match a calculation with all the electrons."}, "notes": ["Sites are numbered by element in the order of the structure's list, and are given only where an element's atoms differ by 0.05 e or more.", "A Bader charge is not an oxidation state: in a salt it's usually smaller, and in an alloy it also counts how the atoms share the space.", "Our own script averages the atoms' charges, and gives any maximum of the density on a bond between two like atoms of a non-metal or metalloid to those atoms.", "Electrons between the atoms, as in an electride, count as an atom's unless the density has a maximum there.", "The values leave out spin–orbit coupling.", "The remaining notes are on the crystal's structure and ground state.", "r²SCAN puts the magnetic metals Cr, Fe and Co too low in energy beside many of their compounds, so one that has been made can seem unstable, most of all where that element is among its competing phases.", "r²SCAN can give a metal moments that are too large, or that the real one lacks, and can choose the wrong order."], "structure": {"cell": {"a": 4.784, "c": 23.559}, "sites": [["Ta", "3a", 0, 0, 0], ["Mo", "6c", 0, 0, 0.1471], ["Fe", "3b", 0, 0, 0.5], ["Fe", "6c", 0, 0, 0.3328], ["Fe", "18h", 0.1655, 0.8345, 0.2485]], "relaxed_in": "r²SCAN", "starting_structure": "a calculated one from the Alexandria database"}, "values": {"mean_charges_e": {"Ta": 1.17, "Mo": 0.33, "Fe": -0.2}, "charges_of_unlike_sites_e": {"Fe1": -0.18, "Fe2": -0.34, "Fe3": -0.16}, "mean_basin_volumes_Å3": {"Ta": 16.0, "Mo": 15.8, "Fe": 12.0}}, "ground_state": {"method": "r²SCAN", "program": "our DFT code", "energy_above_hull_meV_per_atom": 212, "magnetic_order": "ferrimagnetic"}, "run_times": {"this_property": ["Our DFT code, r²SCAN single point with Bader charges (12 atoms, 784 k-points, spin-polarised): 60 s on 16 vCPUs (Intel Xeon)."]}}